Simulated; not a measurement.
{"title": "GeH₂(g) → GeH₂*, at neighbouring atoms of two dimers in one row (bare Ge and bare Ge) on Si(001)-2×1", "sort": "addition to dangling bonds", "process": "epitaxy on Si from the vapour, or its doping, pretreatment or contamination", "equation": "GeH₂(g) → GeH₂*", "surface": "Si(001)-2×1: rows of dimers, eight to a cell. It is clean. The site is neighbouring atoms of two dimers in one row (Ge and Ge), which are bare. In the equation, * marks a group on the surface.", "molecules": ["germylene"], "series": [{"series": "addition to dangling bonds, as the reaction changes (crystal: Si; face: (001)-2×1; cover of the other sites: none; at neighbouring atoms of two dimers in one row (bare Ge and bare Ge))", "what_changes": "the reaction", "here": "GeH₂(g) → GeH₂*"}, {"series": "addition to dangling bonds, as the site's atoms change (reaction: GeH₂(g) → GeH₂*; crystal: Si; face: (001)-2×1; cover of the other sites: none; site: neighbouring atoms of two dimers in one row)", "what_changes": "the site's atoms", "here": "at neighbouring atoms of two dimers in one row (bare Ge and bare Ge)"}, {"series": "addition to dangling bonds, as the site changes (reaction: GeH₂(g) → GeH₂*; crystal: Si; face: (001)-2×1; cover of the other sites: none; site's atoms: Ge and Ge)", "what_changes": "the site", "here": "at neighbouring atoms of two dimers in one row (bare Ge and bare Ge)"}], "method": {"slab": "The slab has 7 atomic layers, and was built at the bulk's r²SCAN+rVV10 lattice constants. Its lowest two layers are held, as is the underside's ending of H. The top's reconstruction and cover were chosen, and weren't tested against others. For this record DFT relaxed all but the 64 held atoms of the slab's 144 (Ge₂Si₁₁₀H₃₂), in a periodic cell of 15.37 by 15.37 Å at 90° (2.36 nm²) that is 25 Å high.", "dft": "Plane-wave PAW DFT in our DFT code, with a cutoff of 510 eV (around which the plane waves fade out), the single k-point (0.25, 0.25), Gaussian smearing of 0.02 eV and a dipole correction. Each gas is one molecule in a box, at the same cutoff. Structures were converged on r²SCAN+rVV10's own forces, to 0.03 eV/Å unless a doubt says otherwise, by our optimiser, in which a learned potential only chooses the next point. Each energy is then a single point with a search for lower electronic states, magnetic ones included. The values in HSE06-D3(BJ), rev-vdW-DF2 and RPBE are such single points on r²SCAN+rVV10's structures, and not those methods' own minima or saddles. RPBE has no dispersion term, so can put a state that dispersion binds, as it does a large adsorbed molecule, far too high.", "search": "Paths were searched with the potential PET-MAD (PET-MAD-S 1.6, learned from r²SCAN without spin), with D3(BJ) added. From 1 choice of reacting atoms it relaxed 80 poses with the bonds half made, tried to climb from 2 of them to saddles, and drove the bonds from 10 other starts, and found 8 paths, repeats included. One of the lowest paths was then tried in DFT. A lower path, or another reaction altogether, may exist. Any barrier between the gas and the path's start wasn't searched for in DFT.", "zero_point_terms": "They are harmonic, from the vibrations of 10 atoms at and around the reacting bonds, with all the others held. Each is for r²SCAN+rVV10's own states, and needn't suit a method whose value is between others."}, "known_errors": ["This sort of step missed our check against measurements. Against the measured activation energy of acetylene's sticking on Si(001), with zero-point terms added and the lowest of our mechanisms, r²SCAN+rVV10 was 0.50 eV too low (311% of its size). On the same structures the error was 0.48 eV (302%) in HSE06-D3(BJ), 0.41 eV (255%) in rev-vdW-DF2, 0.01 eV (6%) in RPBE. An apparent activation energy of sticking is only a rough measure of the saddle's energy from the gas.", "In 94 random steps of this kind, a second search with two to four times the tries found a path more than 0.1 eV lower, or one with no barrier, in 6, where barriers averaged 1.0 eV. Six slower ones hadn't ended, and neither search can find a mechanism that wasn't among its routes.", "On our structures, mostly of non-metals, VASP's single points repeated 133 of r²SCAN+rVV10's barriers to 0.008 eV on average (1% of their mean size), and 159 reaction energies to 0.012 eV (1%). A finer k-mesh moved such values by under 0.01 eV on average (under 1%), and by 0.17 eV at most.", "Energies are electronic ones, extrapolated to no smearing, with no zero-point, thermal or entropy terms and no spin–orbit coupling. They hold for this slab and coverage, and the slab's size wasn't varied for this case."], "doubts": ["Some of these results are doubtful; see the notes after them."], "reacting_bonds": {"site_and_mechanism": "the Ge atom bridges the two sites", "bonds_to_form": ["Ge145–Ge11", "Ge145–Ge15"]}, "outcome": "No barrier was found along this path. DFT followed it downhill to the reacted state. It starts 0.36 eV below the reactants apart, with the gas's nearest atom 3.8 Å from one of the surface's.", "values": [{"quantity": "barrier from the path's start to its end", "definition": "No saddle was found, in r²SCAN+rVV10. The other methods didn't test that.", "eV": {"r²SCAN+rVV10": 0.0}}, {"quantity": "reaction energy", "definition": "The energy of the path's end less that of the reactants apart. It's negative where the step releases energy. The product is the minimum in which this path ends, relaxed again from a start with unpaired spins, and may not be the lowest.", "eV": {"r²SCAN+rVV10": -2.72, "HSE06-D3(BJ)": -2.65, "rev-vdW-DF2": -2.09, "RPBE": -1.66}, "agreement": "The slab's 3 methods with dispersion agree on the sign, and span 0.63 eV, or 23% of r²SCAN+rVV10's value. RPBE, without dispersion, has the same sign as r²SCAN+rVV10.", "zero_point_term_to_add_eV": {"r²SCAN+rVV10": 0.14}}], "notes": ["HSE06-D3(BJ)'s values are less sure, since the program warned of the surface before the step and the path's end (dispersion reference change)."], "states": {"about": "All of these are r²SCAN+rVV10's, unless a key names another method. An atom's number is its place in the cell, and a bonded neighbour is any atom within about 1.3 times the sum of the covalent radii, which at a saddle can be a mere contact. Energies count from the surface before the step, with any arriving gas far away. Stiff vibrations are the harmonic ones above 1300 cm⁻¹, of the atoms around the reacting bonds alone. Bader's charges are left out where their basins were doubtful, and on a slab with covalent bonds between like atoms, where their signs can mislead. Löwdin's are on another scale, and are too positive by the electrons that their orbitals miss, as their mean shows. Atoms' moments are Hirshfeld's. A slab's gap and edges are those of the whole thin slab at its k-points, surface states and underside included, so they aren't the material's own. Those points omit Γ, so they can overstate even the slab's gap, and serve only to compare states. Where a molecule has no bound empty level, its LUMO is a state of its box. The dipole is the whole cell's, and is positive where its positive end is on top.", "in_order": [{"state": "the surface before the step", "is": "a minimum", "bonded_neighbours_Å": {"Ge11": "Si27 2.38, Si23 2.38, Si12 2.41", "Ge15": "Si16 2.45, Si27 2.46, Si31 2.46"}, "loewdin_charges_e": {"Ge11": 0.17, "Ge15": -0.16, "mean of all atoms": 0.04}, "gap_eV": {"r²SCAN+rVV10": 0.61, "HSE06-D3(BJ)": 0.99}, "band_edges_from_the_vacuum_eV": {"r²SCAN+rVV10": {"highest_filled": -5.33, "lowest_empty": -4.73}, "HSE06-D3(BJ)": {"highest_filled": -5.49, "lowest_empty": -4.51}}, "dipole_e_Å": -0.3}, {"state": "the arriving gas", "is": "a molecule of GeH₂", "stiff_vibrations_per_cm": [1905, 1916], "bonded_neighbours_Å": {"Ge145": "H146 1.59, H147 1.59"}, "loewdin_charges_e": {"Ge145": 0.25, "mean of all atoms": 0.04}, "homo_lumo_gap_eV": {"r²SCAN+rVV10": 2.47, "HSE06-D3(BJ)": 3.18}}, {"state": "the path's start", "is": "no minimum, but the point from which DFT's free relaxation began, as the potential's search placed it", "energy_eV": -0.36, "lengths_Å": {"Ge145–Ge11": 4.38, "Ge145–Ge15": 3.82}}, {"state": "the path's end", "is": "a minimum", "energy_eV": -2.72, "lengths_Å": {"Ge145–Ge11": 2.51, "Ge145–Ge15": 2.51}, "stiff_vibrations_per_cm": [2049, 2082], "bonded_neighbours_Å": {"Ge11": "Si27 2.39, Si12 2.45, Si23 2.45, Ge145 2.51", "Ge15": "Si27 2.39, Si16 2.44, Si31 2.44, Ge145 2.51", "Ge145": "H146 1.54, H147 1.54, Ge15 2.51, Ge11 2.51"}, "loewdin_charges_e": {"Ge11": -0.07, "Ge15": -0.06, "Ge145": 0.26, "mean of all atoms": 0.04}, "moments_muB": {"cell": 0.0, "Si16": -0.57, "Si12": 0.56}, "gap_eV": {"r²SCAN+rVV10": 0.54, "HSE06-D3(BJ)": 0.89}, "dipole_e_Å": -0.14}]}, "structures": {"about": "Positions in Å of the reacting groups and the atoms that hold them, with the vacuum along +z. The slab is periodic in its plane, so two bonded atoms may be printed a cell apart. The minima and saddles are r²SCAN+rVV10's.", "the path's start": "Ge11 8.65 7.66 14.66; Si12 10.98 7.69 15.31; Ge15 8.29 11.47 15.46; Si16 10.59 11.51 14.60; Si23 7.78 5.61 13.82; Si27 7.78 9.71 13.82; Si31 7.77 13.31 13.87; Ge145 7.93 9.36 18.63; H146 9.46 9.56 18.99; H147 7.46 10.45 19.67", "the path's end": "Ge11 8.34 7.84 15.02; Si12 10.79 7.75 14.95; Ge15 8.41 11.32 15.04; Si16 10.84 11.51 14.93; Si23 7.77 5.73 13.91; Si27 7.85 9.60 13.48; Si31 7.74 13.37 13.88; Ge145 7.63 9.59 16.68; H146 8.17 9.60 18.12; H147 6.10 9.62 16.72"}, "notes_on_the_results": {"doubts": ["A further relaxation, which began with an unpaired electron on each lone dangling bond, lowered the path's end by 0.13 eV in r²SCAN+rVV10, and the values use that form. The way to it wasn't calculated, and any other state with two such bonds may be too high by about as much."]}, "run_times": ["relaxations with the learned potential PET-MAD and D3(BJ) (144 atoms): 35 s on 8 vCPUs (Intel Xeon).", "r²SCAN+rVV10 relaxation in our DFT code, with the learned potential PET-MAD choosing the steps, 4 runs (144 to 149 atoms): 72 to 210 s each on 16 vCPUs (AMD EPYC).", "r²SCAN+rVV10 single point in our DFT code, with a search for lower electronic states, 5 runs (144 to 147 atoms): 112 to 430 s each on 16 vCPUs (AMD EPYC).", "search for the step's paths with the learned potential PET-MAD and D3(BJ) (147 atoms): 1,095 s on 16 vCPUs (Intel Xeon).", "r²SCAN+rVV10 relaxation of a molecule in our DFT code, with the learned potential PET-MAD choosing the steps (3 atoms): 18 s on 8 vCPUs (AMD EPYC).", "r²SCAN+rVV10 single point of a molecule in our DFT code, with a search for lower electronic states (3 atoms): 21 s on 8 vCPUs (AMD EPYC).", "r²SCAN+rVV10 search for saddles and their ends in our DFT code, with the learned potential PET-MAD choosing the steps (147 atoms): 430 s on 16 vCPUs (Intel Xeon).", "rev-vdW-DF2 single point of a molecule in our DFT code, with a search for lower electronic states (3 atoms): 18 s on 8 vCPUs (AMD EPYC).", "RPBE single point of a molecule in our DFT code, with a search for lower electronic states (3 atoms): 14 s on 8 vCPUs (AMD EPYC).", "HSE06-D3(BJ) single point of a molecule in our DFT code, with a search for lower electronic states (3 atoms): 18 s on 8 vCPUs (AMD EPYC).", "rev-vdW-DF2 single point in our DFT code, with a search for lower electronic states, 2 runs (144 to 147 atoms): 73 to 134 s each on 16 vCPUs (AMD EPYC).", "RPBE single point in our DFT code, with a search for lower electronic states, 2 runs (144 to 147 atoms): 47 to 441 s each on 16 vCPUs (AMD EPYC, Intel Xeon).", "HSE06-D3(BJ) single point in our DFT code, with a search for lower electronic states (144 atoms): 20 s on one H200.", "HSE06-D3(BJ) single point in our DFT code, with a search for lower electronic states (147 atoms): 743 s on 16 vCPUs (AMD EPYC).", "r²SCAN+rVV10 force constants by finite differences in our DFT code, 2 runs (144 to 147 atoms): 375 to 2,035 s each on 16 vCPUs (AMD EPYC).", "r²SCAN+rVV10 force constants by finite differences in our DFT code (3 atoms): 59 s on 8 vCPUs (Intel Xeon)."]}